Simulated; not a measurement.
{"formula": "La2PdAu", "space_group": "Amm2", "property": "plasma frequency and Fermi velocity", "method": {"name": "r²SCAN", "program": "The DFT code and BoltzTraP2 26.3.1", "known_error": "In our tests on 28 metals, its plasma frequencies missed the measured ones by 13% in the median and were mostly too high, most of all in the magnets Fe and FeSn, at 1.7 and 2.6 times the measured."}, "notes": ["BoltzTraP2 interpolated the bands from 791 irreducible k-points. The sums over the Fermi surface are at 300 K, without spin–orbit coupling. The plasma frequency is Drude's, unscreened. All electrons are taken to have one mean free path λ, which isn't calculated. Correlations that make electrons heavier are left out."], "values": {"plasma_frequency_eV": 4.3, "rms_fermi_velocity_1e5_m_per_s": 4.43, "resistivity_times_mean_free_path_1e-16_ohm_m2": 12.8, "lowest_plasma_frequency_eV": 3.98, "highest_plasma_frequency_eV": 4.67, "resistivity_times_mean_free_path_along_best_axis_1e-16_ohm_m2": 11.0, "resistivity_times_mean_free_path_along_worst_axis_1e-16_ohm_m2": 14.1}, "structure": {"cell": {"a": 4.72, "b": 4.003, "c": 11.325}, "sites": [["La", "2a", 0, 0, 0], ["La", "2b", 0.5, 0, 0.2698], ["Pd", "2a", 0, 0, 0.7226], ["Au", "2b", 0.5, 0, 0.5493]], "relaxed_in": "r²SCAN", "starting_structure": "a calculated one from the Open Quantum Materials Database"}, "ground_state": {"method": "r²SCAN", "program": "dft", "energy_above_hull_meV_per_atom": 8, "magnetic_order": "none"}, "notes_on_the_results": {"notes": ["The plasma frequency is 4.67 eV along a, 4.22 along b and 3.98 along c, with a root mean square of 4.30. On their own k-mesh, these sums have 0.97 states per eV and atom at the Fermi level.", "The resistivity times λ is 11.0 × 10⁻¹⁶ Ω m² along a, 13.8 along b and 14.1 along c, with a harmonic mean of 12.8."]}, "run_times": {"this_property": ["r²SCAN single point with band energies, 4 runs (4 atoms, 420 k-points): from 16 s (bands at 132 k-points) to 28 s (bands at 320 k-points) on 4 vCPUs (AMD EPYC), summing to 96 s.", "r²SCAN single point with band energies (4 atoms, 420 k-points, bands at 791 k-points): 12 s on 16 vCPUs (AMD EPYC).", "BoltzTraP2, band interpolation and Boltzmann transport, 3 runs (4 atoms, 4 bands): from 5 s (132 irreducible k-points) to 7 s (791 irreducible k-points) on 4 vCPUs (AMD EPYC), summing to 17 s.", "Together these used 11 vCPU-minutes."]}}